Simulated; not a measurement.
{"formula": "AgCrO2F2", "space_group": "P2_1/m", "property": "magnetic ordering temperature, exchange couplings and magnons", "method": {"name": "r²SCAN+U (U = 1 eV on Cr) fit to collinear orders' energies, with a classical Monte Carlo", "program": "The DFT code and UppASD 6.0.2", "known_error": "On oxides and fluorides with a U it was mostly too low, and came within a quarter of the measured ordering temperature for 7 of 9 in our first test but only 1 of 11 in a second, where it gave 0.1 to 2 times the measured one, and it was far too high for a ferromagnetic iodide."}, "notes": ["These values belong to the calculated collinear order, which may well not be the real one, and another order would have others.", "The couplings are from the energies of collinear orders, with the relaxed crystal held. 21 runs were made, in cells of up to 24 atoms. The k-meshes have 60 to 120 points. The order's distortion, which is averaged out of the structure, is left out of these runs too. It lowers the calculated order, so the model can understate that order's stability and its ordering temperature.", "The model leaves out anisotropy, which can hold a collinear order against a small gain.", "The Curie–Weiss temperature is much rougher than an ordering temperature, and can have the wrong sign where couplings compete.", "A coupling's neighbours are the number of such pairs that an atom of its first site has, on average.", "With the same couplings, quantum spins S would have mean-field and Curie–Weiss temperatures (S + 1)/S times as large as these classical ones.", "With a U the couplings and magnons may still be too strong. Classical spins order too low, which can hide that in the temperature.", "The remaining notes are on the crystal's structure and ground state.", "r²SCAN+U can choose the wrong magnetic order, or give one to a crystal that really has none."], "caution": "Some of these results are doubtful; see the notes after them.", "structure": {"cell": {"a": 6.669, "b": 3.581, "c": 6.906, "beta": 115.11}, "sites": [["Ag", "2e", 0.1673, 0.25, 0.2524], ["Cr", "2e", 0.3581, 0.25, 0.8021], ["O", "2e", 0.1726, 0.25, 0.5607], ["O", "2e", 0.5861, 0.25, 0.1242], ["F", "2e", 0.1251, 0.25, 0.9021], ["F", "2e", 0.5939, 0.25, 0.7197]], "relaxed_in": "r²SCAN+U (U = 1 eV on Cr)", "starting_structure": "a calculated one from the Open Quantum Materials Database"}, "values": {"neel_temperature_K": null, "mean_field_temperature_K": null, "curie_weiss_temperature_K": -24, "model_keeps_the_order": false, "magnon_bandwidth_meV": null, "mean_spins_with_what_they_induce_μB": {"Cr": 1.0}, "chief_couplings": [{"pair": "Cr–Cr", "distance_Å": 3.14, "neighbours": 2, "spins": "half opposed", "J_meV": 8.8}, {"pair": "Cr–Cr", "distance_Å": 3.58, "neighbours": 2, "spins": "opposed", "J_meV": -15.7}, {"pair": "Cr–Cr", "distance_Å": 5.15, "neighbours": 2, "spins": "half opposed", "J_meV": 1.3}, {"pair": "Cr–Cr", "distance_Å": 5.56, "neighbours": 2, "spins": "half opposed", "J_meV": 2.4}]}, "ground_state": {"method": "r²SCAN+U", "program": "dft", "energy_above_hull_meV_per_atom": 95, "magnetic_order": "antiferromagnetic"}, "notes_on_the_results": {"notes": ["They are fitted to E = −Σ J e·e over pairs of unit vectors, so a positive J favours parallel spins. There are 7 couplings, out to 6.9 Å, which take in those of longer bonds. Of the couplings, 3 are too small to tell from none, and taken as none. The fit has no separate term for one bond within that reach, at 5.96 Å, so its coupling is either missing or taken in by others. The fit misses the energies by 0.34 meV per spin, where those energies span 44 meV per spin.", "All of one atom's couplings add up to: Cr +31.3 meV. In such a sum each counts as positive where it favours this order. In the model, parallel spins lie 19 meV per spin above this order, with the structure held.", "Cooled in UppASD, the model ends in a spiral or canted state, 1.3 meV per spin below this order. That gain is 7.4% of the cooled state's energy. In that state the Cr–Cr pairs at 3.14 Å that are opposed in this order have a mean cosine of +0.19, and the Cr–Cr pairs at 3.14 Å that are parallel in this order have a mean cosine of +0.20.", "In a classical Monte Carlo (UppASD) the cooled state orders at 31 K, against 130 K in mean field. Since that state isn't the collinear order that was calculated, neither of its temperatures is given as a value.", "The remaining notes are on the crystal's structure and ground state.", "In its magnetic order, a distortion shifts atoms by up to 0.01 Å, which is averaged out in the structure that is given.", "In our tests on oxides of tetravalent or pentavalent Cr, so narrow a gap in r²SCAN with a U was typically a quarter of HSE06's. So it may be several times too narrow, though the only one that we could set against measurement was too wide."]}, "run_times": {"this_property": ["r²SCAN+U single point, 19 runs (24 atoms, spin-polarised): from 16 s to 35 s (both of those: 60 k-points) on 16 vCPUs, summing to 7.4 min.", "r²SCAN+U single point, 2 runs (12 atoms, 120 k-points, spin-polarised): 28 to 45 s each on 4 vCPUs (AMD EPYC).", "UppASD, classical Heisenberg Monte Carlo temperature scan with the model's ground state (4 spins and 16 couplings per cell, supercells of some thousands of spins): 31 s on 16 vCPUs (AMD EPYC).", "Together these used 2.2 vCPU-hours."]}}